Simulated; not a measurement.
{"formula": "RuSi", "space_group": "P2_13", "property": "piezoelectric response", "method": {"name": "r²SCAN, from the Berry phases and stresses of strained cells, the Born charges and the vibrations at Γ, at 0 K", "program": "dft", "known_error": "In our tests of r²SCAN on three crystals like wurtzite, d₃₃ was 2 to 20% from the measured one, and a soft crystal's coefficients, or those whose electrons' and atoms' parts largely cancel, can be much further off."}, "notes": ["The coefficients are the independent ones of one domain, in Voigt's notation, with x along a and y in the plane of a and b. e is for a held strain, and d for a free crystal.", "The remaining notes are on the crystal's structure and ground state.", "In an intermetallic compound, boride, carbide or silicide of a transition metal, the gap in r²SCAN can be too wide as well as too narrow."], "structure": {"cell": {"a": 4.705}, "sites": [["Ru", "4a", 0.1205, 0.1205, 0.1205], ["Si", "4a", 0.4123, 0.4123, 0.4123]], "relaxed_in": "r²SCAN", "starting_structure": "a calculated one from the Materials Project"}, "values": {"largest_longitudinal_e_C_per_m2": 1.46, "largest_longitudinal_d_pC_per_N": 4.9, "largest_shear_d_pC_per_N": 8.5, "size_of_hydrostatic_d_pC_per_N": 0.0, "largest_longitudinal_g_mV_m_per_N": 10.9, "largest_thickness_coupling_k2_percent": 1.1, "largest_shear_thickness_coupling_k2_percent": 2.4, "largest_clamped_film_e31f_C_per_m2": 1.27, "largest_harvesting_figure_GPa": 3.6, "e_C_per_m2": {"e14": -1.27}, "d_pC_per_N": {"d14": -8.5}, "elastic_constants_GPa": {"C11": 325, "C12": 172, "C44": 148}}, "ground_state": {"method": "r²SCAN", "program": "dft", "energy_above_hull_meV_per_atom": 0, "magnetic_order": "none"}, "notes_on_the_results": {"notes": ["The longitudinal e is largest in size along [111], at −1.46 C/m². Of that, −0.35 comes from the electrons with the atoms held, and −1.11 from the atoms' shifts.", "A plate's most nearly longitudinal thickness vibration has a coupling k² of up to 1.1%, with the plate's normal along [111]. Along it, the static permittivity with the cell held is 49.8, and the stiffness against stretching is 421 GPa. A shear thickness vibration's k² is up to 2.4%, with the normal along (x, y, z) = (0.71, 0.00, 0.71).", "In a film that its substrate holds in the plane, the transverse coefficient e₃₁,f, which is the charge on its faces for a stretch in the plane, is up to 1.27 C/m² in size, with the film's normal along [001]. The harvesting figure e₃₁,f²/ε is up to 3.6 GPa, with the normal along [001], where the film's relative permittivity is 49.8.", "In size, the largest longitudinal d is 4.9 pC/N, along [111]. The largest voltage coefficient g of a plate with electrodes on its faces, which is d over the free crystal's permittivity, both along its normal, is 10.9 mV m/N, along [111]. The largest shear coefficient of any cut is 8.5 pC/N in size, with the field along [001], and the shear in the plane normal to the field. The crystal isn't polar, so an equal pressure on all sides gives no polarisation."]}, "run_times": {"this_property": ["r²SCAN DFPT Γ-point phonons, permittivity and Born charges with their ground state (8 atoms, 432 k-points, 432-point k-mesh for the field's response in a reduced basis): 4.0 min on 16 vCPUs (Intel Xeon).", "r²SCAN single point with Berry-phase polarisation (8 atoms, 10×10×10 k-mesh): 24 s on 4 vCPUs (AMD EPYC).", "r²SCAN single point with Berry-phase polarisation, 2 runs (8 atoms, 10×10×10 k-mesh): 25 to 32 s each on 16 vCPUs.", "Together these used 80 vCPU-minutes."]}}